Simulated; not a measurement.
{"formula": "Sr6Sb2PS", "space_group": "P2_1/c", "property": "orbital make-up of the electronic states", "method": {"name": "r²SCAN+rVV10, with Löwdin's projections of the states", "program": "our DFT code", "known_error": "In our tests on 61 crystals, our DFT code and VASP agreed within 0.05 eV on a centre and 1 point on a share nine times in ten, but another choice of orbitals often changes a share by 10 to 60% of itself, and typically moves a centre by 0.1 eV, or by 0.3 for an early metal's d and 0.7 for a metal's p."}, "notes": ["Our DFT code projects the states on free atoms' orbitals, made orthogonal by Löwdin's method, and our own script averages over energy, so counts and shares are approximate.", "A shell's centre is the mean energy of the middle 80% of its filled states, over all its element's atoms, and its marks are the means around their 10% and 90% points. Its count includes its share of the bonds, so a formally empty shell has one too.", "Energies are from the Fermi level, and states are counted down to −17 eV. A shell may have gaps between its marks, so its centre is a mean and needn't be a level. Weight in a distant band can pull a mark far out, and the centre too.", "Densities of states are of both spins, and are converged to about 5%, except beside narrow peaks and in dips. Those at the Fermi level are averaged over about 0.1 eV, so beside a steep edge they take in its tail.", "The rest of the states lies in shells that aren't named, such as most elements' outer s, or in no orbital, as between the atoms. Most metals' empty p shells aren't projected on, so their neighbours' counts and shares take in part of that weight.", "The empty d shell of Sr is projected on for the shares, and not for the counts.", "The d shell of Sr is wide enough to take in part of the neighbours' states, so its weight at the Fermi level can be too high.", "These states are calculated without spin–orbit coupling, which would split Sb 5p."], "caution": "The crystal's structure or ground state is in some doubt; see the notes after the results.", "structure": {"cell": {"a": 7.524, "b": 8.509, "c": 13.288, "beta": 124.31}, "sites": [["Sr", "4e", 0.124, 0.0458, 0.2496], ["Sr", "4e", 0.2385, 0.6933, 0.0603], ["Sr", "4e", 0.382, 0.1871, 0.0617], ["Sb", "4e", 0.2889, 0.0943, 0.7479], ["P", "2a", 0, 0, 0], ["S", "2d", 0.5, 0, 0.5]], "relaxed_in": "r²SCAN+rVV10", "starting_structure": "a calculated one from the Alexandria database"}, "values": {"filled_shells": {"Sb 5s": {"electrons_per_atom": 1.8, "centre_eV": -9.19, "lower_mark_eV": -9.3, "upper_mark_eV": -8.9}, "Sb 5p": {"electrons_per_atom": 4.9, "centre_eV": -2.3, "lower_mark_eV": -3.1, "upper_mark_eV": -1.7}, "P 3p": {"electrons_per_atom": 5.0, "centre_eV": -2.3, "lower_mark_eV": -3.1, "upper_mark_eV": -1.7}, "S 3p": {"electrons_per_atom": 5.4, "centre_eV": -4.29, "lower_mark_eV": -4.5, "upper_mark_eV": -3.3}}, "states_at_the_fermi_level_per_eV_per_atom": 0.23, "mean_states_per_eV_per_atom_in_ranges_from_the_fermi_level": {"−1.5 to 0 eV": 0.067, "−0.3 to 0 eV": 0.32, "0 to 0.3 eV": 0.23, "0 to 1.5 eV": 0.69}, "shares_at_the_fermi_level_percent": {"Sr 4d": 72, "Sb 5p": 6, "P 3p": 1, "Sb 5s": 1, "S 3p": 1, "the rest": 19}, "states_at_the_fermi_level_per_eV_per_atom_of_its_element": {"Sr 4d": 0.28, "Sb 5s": 0.009, "Sb 5p": 0.075, "P 3p": 0.03, "S 3p": 0.016}}, "ground_state": {"method": "r²SCAN+rVV10", "program": "our DFT code", "energy_above_hull_meV_per_atom": 94, "magnetic_order": "ferromagnetic", "kind_of_order_is_decided_in_this_method": false}, "notes_on_the_results": {"notes": ["Within 1.5 eV of the Fermi level the density of states, per eV and atom and averaged over about 0.1 eV, is highest (1.01) at +1.35 eV. Unaveraged, it is under 0.002, as in a gap or a very light band, from about −1.47 to −0.57 eV.", "The remaining notes are on the crystal's structure and ground state.", "DFT often gives a metal weak moments that the real one lacks, so this one's may not be real."]}, "run_times": {"this_property": ["Our DFT code, r²SCAN+rVV10 single point with density of states, 2 runs (20 atoms, 80 k-points, 432-point k-mesh for the density of states, spin-polarised): 3.9 to 6.9 min each on 16 vCPUs (Intel Xeon).", "Of these, the runs added for the analysis of the shells (methods run: r²SCAN+rVV10) used 63 vCPU-minutes.", "Of these, the runs added for the analysis of the Fermi level (methods run: r²SCAN+rVV10) used 1.8 vCPU-hours.", "A calculation may also rest on runs that weren't added for it."]}}